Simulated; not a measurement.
{"formula": "PbZrO3", "space_group": "Cm", "property": "point defect", "of": {"defect": "Zr vacancy"}, "method": {"name": "r²SCAN supercell at one k-point, searched from several starting structures in PBEsol, corrected for its size, and set against HSE06's band edges", "program": "VASP 6.6.1, with our DFT code for the band edges and the permittivity, and pydefect 0.10.1 for the correction"}, "notes": ["Charges from +4 to −4 were calculated, in a supercell of 80 atoms whose images lie 11.8 Å apart. There, at one mean-value k-point, away from Γ, VASP relaxed 60 defect structures with PBEsol, and then, with r²SCAN, the best at each charge that the defect held. A relaxation stops, often at its first step in the second functional, once it is predicted to gain under 4 meV more in the first or 8 meV in the second, and that gain is counted. One that runs out of steps may have up to 50 meV left. The size correction (after Kumagai and Oba) uses a static permittivity taken as 31 to over 200 by axis. In our DFT code's perturbation theory with r²SCAN a polar vibration is too near zero in frequency to fix the permittivity, and that vibration is taken as real and very soft.", "The band edges are HSE06's, by our DFT code, 3.7 eV apart. Aligned by the mean electrostatic potential, HSE06's valence-band top lies 0.44 eV below r²SCAN's, and its conduction-band bottom 0.14 eV above r²SCAN's, whose gap is 3.08 eV with the supercell's settings. These values leave out spin–orbit coupling, which narrows the ground state's gap by 0.26 eV. Unless it is said below, a deep level stays put while those edges move, so its depth changes by that edge's shift.", "The remaining notes are on the crystal's structure and ground state.", "The gap in r²SCAN is typically 20 to 30% too narrow, by our tests.", "With spin–orbit coupling a gap in r²SCAN is usually too narrow, so it needn't be nearer the real one than the gap without."], "caution": "Some of these results are doubtful; see the notes after them.", "structure": {"cell": {"a": 8.39, "b": 8.267, "c": 4.203, "beta": 90.6}, "sites": [["Pb", "2a", 0, 0, 0], ["Pb", "2a", 0.4837, 0, 0.9485], ["Zr", "4b", 0.2133, 0.2505, 0.5209], ["O", "2a", 0.1613, 0, 0.5526], ["O", "2a", 0.7129, 0, 0.5795], ["O", "4b", 0.1873, 0.233, 0.0392], ["O", "4b", 0.4516, 0.2193, 0.5635]], "relaxed_in": "r²SCAN", "starting_structure": "a calculated one from the Materials Project"}, "values": {"stable_charges": null, "transition_levels": null, "formation_energy_with_fermi_level_at_valence_band_top_eV": null, "formation_energy_with_fermi_level_in_mid_gap_eV": null}, "ground_state": {"method": "r²SCAN", "program": "our DFT code", "energy_above_hull_meV_per_atom": 38, "magnetic_order": "none"}, "notes_on_the_results": {"notes": ["The defect's levels aren't settled, since at a charge of +4 and −4 the whole cell rearranged. Started from the same rearrangement, the perfect supercell falls by 0.53 eV in PBEsol, so at the search's rough settings the crystal itself isn't stable.", "The study goes on without counting those runs of the defect, so none of the numbers below is settled. That leaves no calculated state at a charge of +4 and −4, though one there may be stable. It may lie far lower, so any formation energy below may be far too high, and any charge beyond those that were calculated is a guess. Started from the distortion around one of the defect's states, the perfect supercell falls by 0.52 eV in PBEsol, and each state's energy may hold a gain of that kind. As the Fermi level rises through the gap, the defect's charge goes from +3 to −1, then −2. (+3/−1) lies 0.80 eV above the valence-band top and 2.86 eV below the conduction-band bottom. It takes more than one electron at once (negative U), and there the charge +2 lies 0.06 eV higher, +1 lies 0.19 eV higher and 0 lies 0.15 eV higher. (−1/−2) lies 0.85 eV above the valence-band top and 2.81 eV below the conduction-band bottom: its hole traps itself on and around one Pb (one with 4 O neighbours). That comes from the closed shell's own orbital, counted from the band edge, which avoids the self-interaction that spreads such a carrier. This level moves with that edge, so HSE06's shift is no part of its depth. In our tests a carrier that spreads this far over its neighbours came out 0.2 to 0.3 eV too deep in a cell of the usual size.", "At a charge of −2, one Pb atom nearby moves 2.8 Å, into the empty site, and then has 4 O at 2.23 to 2.50 Å, and two O have formed a bond of 1.47 Å. At a charge of +3, with one unpaired electron and 88% of the atoms' spin on three O, one O atom nearby moves 1.9 Å, into the empty site, and then has 2 O at 1.35 to 1.38 Å. At a charge of −1 the defect has the trapped hole. 31% of its orbital is on one Pb, with 49% in all on four O nearby. The Pb's 4 bonds to O, of 2.23 to 2.50 Å, shorten by between 0.05 and 0.15 Å. The Pb moves 0.75 Å relative to those neighbours.", "Formation energy, not settled: 3.18 eV with the Fermi level in mid-gap (2.77 eV at the valence-band top and −0.48 eV at the conduction-band bottom), under the conditions of growth that favour the defect most, with a chemical potential, counted from the element at 0 K, of −9.03 eV for Zr, in equilibrium with O₂ gas at 1000 K and 1 bar and solid ZrO₂ from the Materials Project. Under the conditions that favour it least, it costs 2.79 eV more. Where the energy is below zero, the defect would form until it had moved the Fermi level. These energies put the crystal 38 meV per atom above its competing phases of other formulas, so it is taken as level with them, which narrows the chemical potentials' range or fixes them.", "At a charge of +3 the defect can capture an electron from the conduction-band bottom, which frees 2.79 eV. Its luminescence isn't settled, since its levels aren't, so these numbers are only for information. The atoms then move, by 5.3 amu^½ Å in mass-weighted distance, and give 1.06 eV to phonons, so the emission peaks at 1.73 eV. Of that relaxation, 0.31 eV is the correction for the cell's size, mostly for the ions' polarisation beyond it. The motion and its forces are only those within the cell. By the forces that set off that motion, the phonons' mean energy is 72 meV, and so the Huang–Rhys factor is 15. That makes the band 0.65 eV wide at half its height in the cold, and 0.69 eV at 300 K. The two states' parabolas cross 0.71 eV up, which is the classical barrier to capture without light. Any error in HSE06's gap passes into these energies. This capture is at the level (+3/+2), 0.87 eV above the valence-band top and 2.79 eV below the conduction-band bottom. That isn't among the levels above, since the state at a charge of +2 misses being stable by 0.06 eV where it comes nearest. In that state, one O atom nearby moves 2.0 Å, into the empty site, and then has 2 O at 1.47 Å.", "At a charge of +4, +2, +1, 0, −1, −2 and −4 at least one starting structure didn't settle, or rearranged the whole cell, and is left out. At a charge of −2 or above, the vacancy's holes can bond the anions around it in many ways. So further starting structures brought those anions together, or moved one towards the empty site. The most promising new structures, if any, were also relaxed in r²SCAN, and count where it finds them clearly lower. A still lower one isn't ruled out.", "These further numbers aren't settled. States at a charge of +4 and −4 aren't counted, since the whole cell rearranged. If they are counted, then by r²SCAN's own states, at +4, +3, +2, +1, 0, −1, −2 and −4, without the trapped one, (+4/+3) lies 0.10 eV above the valence-band top, and (+3/−4) lies 0.79 eV above the valence-band top. A rearranged cell's energy may include the 0.53 eV that the perfect supercell gains too. The formation energy in mid-gap is then 0.99 eV, under the conditions of growth that favour the defect most.", "At a charge of −2 it has in effect become Pb on Zr's site beside a vacancy of Pb. No barrier to that change was calculated, so a plain vacancy may persist, with other levels. Only the nearest neighbours are listed, so longer bonds may be left out.", "Another form of this crystal is 4 meV per atom lower, so this one may be unstable to a distortion that this supercell can't hold.", "The remaining notes are on the crystal's structure and ground state.", "The crystal's relaxation began in space group Pm with 20 atoms in the primitive cell, and ended within 0.03 Å of the higher symmetry of space group Cm."], "on_the_method": {"known_error": "This sort of defect wasn't checked systematically, but donors' levels deeper than 0.1 eV were 0.4 eV from measured ones on average, and anion vacancies' 0.6 eV; formation energies were 0.5 eV off for Schottky and Frenkel pairs, nearly all in halides, and a like calculation of neutral oxygen vacancies was 0.8 eV off."}}, "run_times": {"this_property": ["Our DFT code, r²SCAN single point (10 atoms, 64 k-points): 8 s on 4 vCPUs (Intel Xeon).", "Our DFT code, HSE06 single point with band energies (10 atoms, 45 k-points, bands at 5 k-points): 68 s on 16 vCPUs (Intel Xeon).", "Our DFT code, r²SCAN single point with band energies (10 atoms, 128 k-points, bands at 4 k-points): 9 s on 4 vCPUs (Intel Xeon).", "Our DFT code, r²SCAN DFPT Γ-point phonons, permittivity and Born charges with their ground state (10 atoms, 64 k-points, further k-points of its own for the field's response): 25 s on 16 vCPUs (AMD EPYC).", "Our DFT code, r²SCAN DFPT Γ-point phonons with their ground state (10 atoms, 216 k-points): 41 s on 16 vCPUs (AMD EPYC).", "pydefect, finite-size charge corrections, 64 runs: 2 to 5 s each on 4 vCPUs, summing to 2.6 min.", "Its runs, timed or not, include those on the perfect crystal, and any on an element, but not those behind its hull of competing phases."]}}